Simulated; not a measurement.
{"formula": "EuNpO3", "space_group": "Pnma", "property": "refractive index and optical absorption", "method": {"name": "r²SCAN by independent particles, moved to HSE06's gap, without excitons, local fields, phonons or spin–orbit coupling", "program": "dft", "known_error": "In our test on PbTe, whose gap spin–orbit coupling nearly closes, this method falsely made it a solar cell of 28% efficiency."}, "notes": ["Spin–orbit coupling, which is left out, splits a partly filled f shell, and may change the gap and this spectrum markedly.", "The onsets share the error of HSE06's gap. In our tests on three rock-salt chalcogenides of divalent europium, HSE06's gap was 1 to 1.5 eV narrower than the measured one, and we have no test on its other compounds.", "The remaining notes are on the crystal's structure and ground state.", "r²SCAN can make the volume of a compound of divalent Eu 5% too small.", "A partly filled 5f shell has several states in r²SCAN, and a calculation can end in one that is up to 0.1 eV per atom above the lowest, with another gap and another ranking of the magnetic orders.", "The ground state's moments on neptunium are the spins alone, without the orbital moments that spin–orbit coupling brings. The real moments on neptunium, and their order, may be quite different, or they may vanish.", "The ground state's two gaps alone don't show whether spin–orbit coupling has inverted the bands.", "With spin–orbit coupling a gap in r²SCAN is usually too narrow, unless the bands are inverted, so it needn't be nearer the real one than the gap without.", "r²SCAN can choose the wrong magnetic order, or give one to a crystal that really has none."], "caution": "Some of these results are doubtful; see the notes after them.", "values": {"refractive_index_at_long_wavelengths": 2.52, "electronic_permittivity": 6.35, "refractive_index_at_589_nm": 2.8, "refractive_index_at_589_nm_by_polarisation": {"along a": 2.89, "along b": 2.83, "along c": 2.72}, "birefringence_at_long_wavelengths": 0.045, "birefringence_at_589_nm": 0.163, "abbe_number": null, "onset_of_direct_absorption_at_1_per_μm_eV": 1.62, "onset_above_band_gap_eV": 0.02, "onset_of_direct_absorption_at_10_per_μm_eV": 1.78, "direct_absorption_at_589_nm_per_μm": 36, "efficiency_of_an_ideal_solar_cell_0.5_μm_thick_by_direct_absorption_percent": 29.8}, "structure": {"cell": {"a": 6.137, "b": 8.555, "c": 5.939}, "sites": [["Eu", "4c", 0.0517, 0.25, 0.4826], ["Np", "4a", 0, 0, 0], ["O", "4c", 0.4467, 0.25, 0.6231], ["O", "8d", 0.1993, 0.5667, 0.6974]], "relaxed_in": "r²SCAN", "starting_structure": "a calculated one from the Materials Project"}, "ground_state": {"method": "r²SCAN", "program": "dft", "energy_above_hull_meV_per_atom": 11, "magnetic_order": "ferromagnetic"}, "notes_on_the_results": {"notes": ["Spin–orbit coupling takes much of r²SCAN's gap, so this spectrum, which lacks it, may be far from the real one.", "Every transition is moved up by 1.36 eV, which makes the least direct gap 1.61 eV, as in HSE06. That is also its band gap.", "The transition across r²SCAN's least direct gap, at Γ, is weak: its Kane energy 2|p|²/m is 0.08 eV, as a mean over polarisations (0.04 along a, 0.14 along b and 0.05 along c). That is summed over the 10 transitions within about 0.03 eV of the lowest. The first transition at that point whose mean Kane energy is 1 eV or more lies 2.96 eV higher.", "The polarisations' onsets lie close together: their spread, from where one reaches 1 per μm to where all do, is 0.03 eV.", "Up to 9 eV, the mean ε₂, smoothed by 0.1 eV, has peaks of 8.5 at 2.1 eV, 2.5 at 3.1 eV, 1.5 at 4.1 eV and 1.7 at 5.1 eV.", "Light of 589 nm lies above the direct gap, so the index there is the real part of a complex one, which we haven't tested and which can change fast with the wavelength. The mean index doesn't rise from 656 nm to 486, where it is 3.41 and 1.69, so it has no Abbe number.", "Sunlight (AM1.5G) offers 25.3 mA/cm² above the band gap of 1.61 eV, of which a film 500 nm thick on a mirror, with no reflection at its front, absorbs 24.8. With only the radiative loss of a perfect absorber with that gap, a film's efficiency would be 29.8%. That is as uncertain as the absorption near the edge.", "The shift exceeds the gap that it corrects, so the strength of the absorption near the edge is uncertain. Where that absorption is strong, the index is uncertain too, even at long wavelengths. In a magnet one shift for all transitions is crude, and those within an ion's own shell, which colour many such crystals, are missing. With Np, spin–orbit coupling could lower the edge by anything from almost nothing to about 1.2 eV, and no value from this spectrum is corrected for that. If p, d or f levels of Np form a band edge, spin–orbit coupling mixes them, which can brighten a weak or forbidden transition, though not one that parity forbids. r²SCAN misplaces the f levels of Eu and Np, so the transitions from or to them are unreliable.", "The remaining notes are on the crystal's structure and ground state.", "One compound that might be among its lowest competing phases, Eu₅Np₃O₁₂ (structure by analogy, space group P-62m, with 20 atoms in its primitive cell), went uncalculated, so the energy above the hull may be too low.", "r²SCAN puts europium's filled 4f states too high, so the real gap may be much wider than r²SCAN's. r²SCAN puts the filled 5f levels of neptunium too high and the empty ones too low, so the real gap may be much wider than r²SCAN's, as it was by 1.5 to 2 eV in our tests of three dioxides."]}, "run_times": {"this_property": ["HSE06 single point with band energies, 2 runs (20 atoms, 24 k-points, bands at 6 k-points, spin-polarised): 7.7 to 23 min each on 16 vCPUs.", "PBEsol+U single point, 2 runs (20 atoms, 8 k-points, spin-polarised): 59 s to 4.7 min each on 4 vCPUs (Intel Xeon).", "PBEsol+U search for the lowest filling of the orbitals (20 atoms, 8 k-points, spin-polarised, light settings): 10 min on 4 vCPUs (Intel Xeon).", "r²SCAN single point with independent-particle optics, 2 runs (20 atoms, 144 k-points, spin-polarised): 3.2 min (1 k-point for the optics, 120 empty bands) and 24 min (161 empty bands, k·p interpolation between the k-points) on 16 vCPUs (Intel Xeon).", "Together these used 16 vCPU-hours."]}}